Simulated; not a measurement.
{"formula": "Ag2GeS3", "space_group": "Cmc2_1", "property": "point defect", "of": {"defect": "Cl on S's site", "site": ["S", "8b", 0.1565, 0.1956, 0.3889]}, "method": {"name": "HSE06 supercell at one k-point, with the atoms held where r²SCAN left them after a search in PBEsol, and corrected for its size", "program": "VASP 6.6.1, with our DFT code for the band gap and the permittivities, and pydefect 0.10.1 for the correction", "known_error": "Twenty donors' levels were 0.13 eV from measured ones on average, but the eight deeper than 0.1 eV were 0.3 off and the worst 1.2."}, "notes": ["Only the nearest neighbours are listed, so longer bonds may be left out.", "The remaining notes are on the crystal's structure and ground state.", "r²SCAN puts Cu's and Ag's filled d levels too high, so such a compound's gap is typically 0.6 to 1.1 eV too narrow, and can close."], "caution": "The crystal's structure or ground state is in some doubt; see the notes after the results.", "structure": {"cell": {"a": 11.814, "b": 7.04, "c": 6.451}, "sites": [["Ag", "8b", 0.1549, 0.1475, 0], ["Ge", "4a", 0, 0.3407, 0.4713], ["S", "4a", 0, 0.3592, 0.8348], ["S", "8b", 0.1565, 0.1956, 0.3889]], "relaxed_in": "r²SCAN", "starting_structure": "a calculated one from the Materials Project"}, "values": {"host_band_gap_eV": 1.64, "stable_charges": [1, -1], "transition_levels": [{"charges": "+1/-1", "above_valence_band_eV": 1.32, "below_conduction_band_eV": 0.32}]}, "ground_state": {"method": "r²SCAN", "program": "our DFT code", "energy_above_hull_meV_per_atom": 5, "magnetic_order": "none"}, "notes_on_the_results": {"notes": ["Charges from +1 to −1 were calculated, in a supercell of 48 atoms whose images lie 9.5 Å apart. There, at one mean-value k-point, away from Γ, VASP relaxed ten defect structures with PBEsol, and then, with r²SCAN, the best at each charge that the defect held. A relaxation stops, often at its first step in the second functional, once it is predicted to gain under 4 meV more in the first or 8 meV in the second, and that gain is counted. One that runs out of steps may have up to 50 meV left. The size correction (after Kumagai and Oba) uses a static permittivity of 9.7 to 11.6 by axis. Of two sites it is on the one that is lowest at a charge of +1, by 0.55 eV in PBEsol. Its other charges were started only there, and on another site its levels may differ.", "VASP then ran HSE06 on three of the defect's structures and on the perfect cell, with the atoms held. Those are the states that were stable in r²SCAN or might become so, and the hybrid hasn't tested any other charge. The valence-band top is the perfect cell's highest level, moved by r²SCAN's step from its k-point to the true top, and the gap of 1.6 eV is HSE06's by our DFT code.", "As the Fermi level rises through the gap, the defect's charge goes from +1 to −1. (+1/−1) lies 1.32 eV above the valence-band top and 0.32 eV below the conduction-band bottom. It takes more than one electron at once (negative U), and there the charge 0 lies 0.12 eV higher.", "Counting from the valence-band top, the study from r²SCAN's energies, in the same gap, has (+1/−1) at 1.26 eV.", "At a charge of +1, it has 1 Ge at 2.21 Å, where S had 1 Ge at 2.18 Å and 3 Ag at 2.52 to 2.59 Å. At a charge of −1, it has 3 Ag at 2.59 to 2.70 Å and 1 Ge at 2.88 Å, where S had 1 Ge at 2.18 Å and 3 Ag at 2.52 to 2.59 Å, and lies 0.9 Å off the site.", "The remaining notes are on the crystal's structure and ground state.", "The crystal lies 5 meV per atom above another structure of this formula, one from our own calculations in space group Cc."]}, "run_times": {"this_property": ["Our DFT code, r²SCAN single point (12 atoms, 36 k-points): 9 s on 4 vCPUs (AMD EPYC).", "Our DFT code, HSE06 single point with band energies (12 atoms, 64 k-points, bands at 1 k-point): 72 s on 16 vCPUs (AMD EPYC).", "Our DFT code, r²SCAN single point with band energies (12 atoms, 105 k-points, bands at 4 k-points): 18 s on 4 vCPUs (AMD EPYC).", "Our DFT code, r²SCAN DFPT Γ-point phonons, permittivity and Born charges with their ground state (12 atoms, 96 k-points, further k-points of its own for the field's response): 1.7 min on 16 vCPUs (AMD EPYC).", "pydefect, finite-size charge corrections, 14 runs: 2 to 3 s each on 4 vCPUs, summing to 30 s.", "Its runs, timed or not, include those on the perfect crystal, and the semilocal search for the defect's structures."]}}